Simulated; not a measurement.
{"formula": "Y2Rh2Ge", "space_group": "C2/c", "property": "optical response and colour of a metal", "method": {"name": "r²SCAN", "program": "dft", "known_error": "In our tests on 21 metals, its reflectance near 633 nm missed the measured one by 4 percentage points in the median, but by 19 to 28 in copper, TiN and AuAl₂, and in an earlier test by 38 in VN."}, "notes": ["The spectrum is that of independent particles, without local fields or spin–orbit coupling. The free electrons' damping isn't calculated, but taken as 0.1 eV. The transitions between bands are smeared by 0.1 eV, and their lifetimes, which would smooth peaks and dips, are left out.", "A reflectance is a flat surface's at normal incidence, and the colour is that of its mirror reflection in daylight. They and ε are means over polarisations. The film is free-standing and has that mean ε, and the sunlight is AM1.5G. The sphere is far smaller than the wavelength, and a value for a range is a mean over photon energy.", "The lowest plasmon is taken as the first energy at which ε₁ rises through zero with an ε₂ under 2, or under 5 if that zero is sharp. The strongest peak of energy loss can lie far higher. Over 8 eV ε₁ often grazes zero, so the plasmon can be many eV wide, and another zero could have counted. Its energy hasn't been tested against measurement."], "values": {"unscreened_plasma_energy_of_free_electrons_eV": 3.02, "least_unscreened_plasma_energy_over_polarisations_eV": 2.19, "polarisation_of_plasmon_and_onset": "in the direction in which the crystal conducts best", "lowest_plasmon_eV": 13.95, "interband_onset_eV": null, "reflectance_percent": {"450 nm": 47, "550 nm": 49, "633 nm": 50, "650 nm": 52}, "permittivity_at_633_nm": {"ε1": 0.62, "ε2": 16}, "interband_ε2": {"0.5 eV": 50, "0.75 eV": 44, "1 eV": 37, "1.25 eV": 26, "1.5 eV": 23, "2 eV": 16, "3 eV": 14, "5 eV": 8.3}, "colour_CIELAB": {"L*": 76, "a*": 0, "b*": 2, "C*": 2}, "sunlight_absorbed_by_an_opaque_piece_percent": 45, "daylight_through_a_10_nm_film_percent": 28, "width_of_hyperbolic_range_eV": 0.0, "absorption_of_a_small_sphere_in_water_um2_per_um3": {"400 to 700 nm": 16, "700 to 1350 nm": 5.1}, "mean_interband_ε2_from_800_to_2500_nm": 35}, "structure": {"cell": {"a": 9.912, "b": 5.386, "c": 7.635, "beta": 103.61}, "sites": [["Y", "8f", 0.1479, 0.1462, 0.1493], ["Rh", "8f", 0.1307, 0.368, 0.5018], ["Ge", "4e", 0, 0.6471, 0.25]], "relaxed_in": "r²SCAN", "starting_structure": "a calculated one from the Alexandria database"}, "ground_state": {"method": "r²SCAN", "program": "dft", "energy_above_hull_meV_per_atom": 42, "magnetic_order": "none"}, "notes_on_the_results": {"notes": ["The free electrons' plasma energy is 3.02 eV (3.8 along c, 2.9 along b and 2.2 perpendicular to the bc plane). The plasmon is given for light polarised in the direction in which the crystal conducts best. That polarisation's ε₁ first rises through zero at 3.59 eV, but with an ε₂ of 10 that is too damped to count as a plasmon. The lowest zero that is sharp, or has little loss, is the plasmon at 13.95 eV.", "For light polarised in the direction in which the crystal conducts best, the ε₂ of the transitions between bands is already over 1 at 0.3 eV, the lowest energy that is looked at, so no onset is given. A clear window, in which it stays under 1 just above the plasmon, is looked for only where the plasmon lies under 5 eV.", "At 633 nm, by axis, ε is −5.4 + 16i at 4° from c, 1.7 + 13i along b and 5.6 + 19i nearly perpendicular to the bc plane. Depending on the polarisation, the reflectance runs from 44 to 58%, a contrast of 14 points.", "The absorption of a small sphere of it in water has no strong, clear peak between 0.5 and 5 eV, but rises to 56 μm² per μm³ by 5 eV. The sphere's plasmon needs ε₁ near −3.5 and a small ε₂.", "From 0.42 eV to 3.36 eV, ε₁ is negative for one polarisation and positive for another, and that is the widest of several such stretches. But to count as hyperbolic it has to be larger in size than ε₂ in both, and no such range is 0.05 eV wide. Within that stretch it comes nearest at 1.44 eV, where ε is −12 + 23i at 14° from c and 9.4 + 21i at 27° from a."]}, "run_times": {"this_property": ["r²SCAN single point with independent-particle optics (10 atoms, 300 k-points, 150-point k-mesh for the optics, 169 bands, k·p interpolation between the k-points): 2.6 min on 4 vCPUs (AMD EPYC)."]}}